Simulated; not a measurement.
{"formula": "K4P3", "space_group": "Cmcm", "property": "Seebeck coefficient against doping and temperature", "of": {"carriers": "electrons"}, "method": {"name": "Boltzmann equation at a constant relaxation time, on r²SCAN's bands with spin–orbit coupling and without rVV10", "program": "The DFT code and BoltzTraP2 26.3.1", "known_error": "In our tests on six undoped semimetals at 300 K, it had the wrong sign in four, and missed the measured coefficients by 9 to 177 μV/K. In later tests with the DFT code on ScAs and WSi₂, whose bands overlap by over 1 eV, it had the right signs, and missed their small coefficients by up to 7 μV/K. Our only test on a doped crystal whose bands overlap by over 0.1 eV in r²SCAN was Cu₃SbSe₄, which is really a semiconductor, and there it missed measured coefficients by up to 340 μV/K. Our checks add no k-points between the lines that a note describes, so a value can occasionally be off by several times what they show, above all where many bands cross near an edge, as in a supercell."}, "notes": ["Each mass is that of one parabolic band with as many electrons and the same conductivity or Seebeck coefficient. Those are of the electrons alone, and count the undoped crystal's own among them.", "While one sign of carrier conducts, the coefficient depends on how the relaxation time changes with energy, and not on its length. The second set of values has scattering in proportion to the density of states, which in doped crystals missed measurements by more, nearly always falling short, and sometimes had the wrong sign. Among undoped semimetals it had the measured sign in CoSi, NbP, NbAs, TaAs and ScAs, but on r²SCAN's bands not in Fe₂VAl.", "Doping only moves the Fermi level in the static crystal's bands, which is crude at 10²¹ per cm³. Phonon drag and polarons are left out, and whether the crystal can be so doped or so heated isn't calculated."], "caution": "Some of these results are doubtful; see the notes after them.", "values": {"net_doping_per_cm3": [1e+18, 1e+19, 1e+20, 1e+21], "seebeck_coefficient_microvolt_per_K": {"300 K": [2, 2, 2, 2], "600 K": [3, 3, 3, 6], "900 K": [3, 3, 4, 13]}, "seebeck_coefficient_with_scattering_by_density_of_states_microvolt_per_K": {"300 K": [-9, -9, -7, 6], "600 K": [-8, -8, -7, 6], "900 K": [-2, -2, -1, 9]}, "seebeck_coefficient_by_axis_microvolt_per_K": {"a": {"300 K": [-4, -4, -3, 2], "600 K": [-8, -8, -7, 4], "900 K": [-11, -11, -9, 8]}, "b": {"300 K": [-28, -28, -26, -26], "600 K": [-57, -57, -56, -49], "900 K": [null, null, null, -58]}, "c": {"300 K": [52, 52, 51, 24], "600 K": [89, 89, 88, 54], "900 K": [98, 98, 98, 82]}}, "conductivity_over_relaxation_time_1e18_per_ohm_m_s": {"300 K": [39, 39, 39, 38], "600 K": [39, 39, 39, 38], "900 K": [38, 38, 38, 37]}, "conductivity_over_relaxation_time_by_axis_1e18_per_ohm_m_s": {"a": {"300 K": [100, 100, 100, 100], "600 K": [99, 99, 100, 100], "900 K": [95, 95, 95, 96]}, "b": {"300 K": [2.4, 2.4, 2.4, 3.3], "600 K": [2.4, 2.4, 2.5, 3.5], "900 K": [2.5, 2.5, 2.6, 3.5]}, "c": {"300 K": [12, 12, 12, 6.8], "600 K": [14, 14, 14, 8.5], "900 K": [16, 16, 16, 11]}}, "undoped_seebeck_coefficient_microvolt_per_K": {"300 K": 2, "600 K": 3, "900 K": 3}, "undoped_seebeck_coefficient_with_scattering_by_density_of_states_microvolt_per_K": {"300 K": -9, "600 K": -8, "900 K": -2}, "undoped_seebeck_coefficient_by_axis_microvolt_per_K": {"a": {"300 K": -4, "600 K": -8, "900 K": -11}, "b": {"300 K": -28, "600 K": -57, "900 K": null}, "c": {"300 K": 52, "600 K": 89, "900 K": 98}}, "undoped_conductivity_over_relaxation_time_1e18_per_ohm_m_s": {"300 K": 39, "600 K": 39, "900 K": 38}, "undoped_conductivity_over_relaxation_time_by_axis_1e18_per_ohm_m_s": {"a": {"300 K": 100, "600 K": 99, "900 K": 95}, "b": {"300 K": 2.4, "600 K": 2.4, "900 K": 2.5}, "c": {"300 K": 12, "600 K": 14, "900 K": 16}}, "undoped_carriers_of_each_sign_per_cm3": {"300 K": 2.1e+21, "600 K": 2.1e+21, "900 K": 2.1e+21}, "fermi_level_above_the_conduction_band_bottom_eV": {"300 K": [0.35, 0.35, 0.36, 0.46], "600 K": [0.36, 0.36, 0.37, 0.46], "900 K": [0.36, 0.36, 0.37, 0.46]}, "conductivity_mass_in_electron_masses": {"300 K": [3.7, 3.7, 3.8, 4.3], "600 K": [3.6, 3.6, 3.7, 4.3], "900 K": [3.6, 3.6, 3.6, 4.3]}, "seebeck_mass_in_electron_masses": {"300 K": [null, null, 0.29, 0.43], "600 K": [0.24, 0.24, 0.25, 0.27], "900 K": [0.27, 0.27, 0.26, 0.13]}, "overlap_of_these_bands_eV": 0.88}, "structure": {"cell": {"a": 4.96, "b": 11.22, "c": 14.744}, "sites": [["K", "4a", 0, 0, 0], ["K", "4c", 0, 0.0191, 0.25], ["K", "8f", 0, 0.3077, 0.1102], ["P", "4c", 0, 0.7151, 0.25], ["P", "8f", 0, 0.385, 0.6234]], "relaxed_in": "r²SCAN+rVV10", "starting_structure": "a measured one from the Crystallography Open Database"}, "ground_state": {"method": "r²SCAN+rVV10", "program": "dft", "energy_above_hull_meV_per_atom": 6, "magnetic_order": "none"}, "notes_on_the_results": {"notes": ["The undoped crystal's own electrons and holes change the coefficient by 10 μV/K or more up to 10²⁰ per cm³ at 300 K, up to 10²¹ at 600 K and up to 10²¹ at 900 K, and the second set's often at heavier doping and lower temperature too. Those values, of which some even have their sign reversed, hang on the overlap, and on giving electrons and holes the same relaxation time. r²SCAN can close a real gap. HSE06 gives these bands no gap.", "The bands have an overlap of 0.88 eV, against an overlap of 0.88 eV without spin–orbit coupling. A narrow gap or an overlap can change much with the method, and these results with it.", "The sums count the calculated bands' states within 1.2 eV of the band edges, with BoltzTraP2's limit on the Fermi function's argument (fd._FD_XMAX) set to 60. For the second set, our script finds the mean squared velocity at each energy in bins of 0.005 meV, on up to eight randomly shifted k-meshes.", "BoltzTraP2 interpolated the bands from 2,494 k-points that symmetry leaves distinct, and misses further points in and around the overlap by about 1 meV. The crystal's lattice planes lie up to 14.7 Å apart, so each k-point near a band edge was put on a line of 16 across the zone, at right angles to those planes. As a check, the sums were repeated with lines of half as many, and with a Fourier series that is smoother from one line to the next, and on a coarser mesh of the interpolated bands, each time with other random shifts. That changes the given tables of Seebeck coefficients and conductivities by 4% or less, with a coefficient's size taken as at least 86 μV/K and at most 500. Any that it changes by over 5%, or doesn't give, is null, as is an axis's coefficient wherever its conductivity is. So is any mass or power factor that rests on one, or itself changes by over 10%, or whose best doping isn't settled.", "If the real crystal has a gap, even HSE06 may leave it too narrow or closed, since the structure was relaxed without one, which can move the bonds that set it.", "The undoped values hang on the overlap, and the coefficient above all on the assumption that electrons and holes have the same relaxation time. At 300, 600 and 900 K the two sets disagree even in its sign, so the bands alone don't settle it.", "The values without an axis are for grains of all orientations side by side. It can conduct under 5% as well along b as it does at best, so the coefficient there is of little use, and a few carriers of the other sign can set it.", "No doping that was calculated gives the coefficient the carriers' own sign, so they have no power factor."]}, "run_times": {"this_property": ["r²SCAN single point (14 atoms, 24 k-points): 8 s on 4 vCPUs (AMD EPYC).", "r²SCAN single point (14 atoms, 240 k-points): 10 s on 16 vCPUs (AMD EPYC).", "r²SCAN single point with band energies (14 atoms, 120 k-points, bands at 124 k-points): 17 s on 16 vCPUs (AMD EPYC).", "r²SCAN+SOC single point with band energies, 4 runs (14 atoms, 180 k-points): from 23 s (bands at 28 k-points) to 1.8 min (bands at 245 k-points) on 16 vCPUs (AMD EPYC), summing to 4.1 min.", "r²SCAN+SOC single point with band energies, 8 runs (14 atoms, 180 k-points): from 76 s to 5.5 min (both of those: bands at 247 k-points) on 16 vCPUs (Intel Xeon), summing to 26 min.", "BoltzTraP2, band interpolation and Boltzmann transport, 4 runs (14 atoms, 12 bands): from 33 s (1,581 irreducible k-points) to 57 s (2,494 irreducible k-points) on 4 vCPUs, summing to 3.1 min.", "Together these used 8.4 vCPU-hours."]}}